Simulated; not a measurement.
{"formula": "CeNiBeP2", "space_group": "I-4m2", "property": "magnetic ground state among collinear orders", "method": {"name": "r²SCAN", "program": "dft", "known_error": "On compounds of Ce, Yb and the actinides in our tests, it told rightly whether a magnet has a net moment or is an antiferromagnet in 29 of 41, and gave moments to 30 of 43 that have no magnetic order. Its competing phases and elements may have used any of our builds. Put on one zero, their energies agreed within 0.13 meV per atom in nine of ten, but about one magnetic run in fifty ended in another state."}, "notes": ["The moments are spins alone, and a site's is that within a sphere whose radius is about 0.4 of its atom's shortest bond.", "The polarisation is averaged over about 0.1 eV.", "r²SCAN leaves the 4f electron of trivalent Ce at the Fermi level, which can make an insulator a metal. A partly filled 4f shell has several states in r²SCAN, and a calculation can end in one that is up to 0.1 eV per atom above the lowest.", "r²SCAN can give a metal moments that are too large, or that the real one lacks, and can choose the wrong order.", "The moment on Ce is the spin alone, without the orbital moment, which opposes the spin and is usually larger."], "caution": "Some of these results are doubtful; see the notes after them.", "structure": {"cell": {"a": 3.676, "c": 11.342}, "sites": [["Ce", "2a", 0, 0, 0], ["Ni", "2c", 0, 0.5, 0.25], ["Be", "2d", 0, 0.5, 0.75], ["P", "4e", 0, 0, 0.3622]], "relaxed_in": "r²SCAN", "starting_structure": "a calculated one from the Alexandria database"}, "values": {"magnetic_order": "ferromagnetic", "kind_of_order_is_decided_in_this_method": false, "net_moment_μB_per_formula_unit": 0.86, "magnetisation_T": 0.13, "site_moments_μB": {"Ce": 0.85}, "spin_polarisation_at_fermi_level_percent": 53, "list_of_orders_from_another_structure_or_filling": [{"order": "spins opposed in half of the Ce–Ce pairs at 3.65 Å and 3/4 at 6.22 Å", "energy_meV_per_magnetic_atom": -31}, {"order": "spins opposed in 3/4 of the Ce–Ce pairs at 3.65 Å and half at 6.22 Å", "energy_meV_per_magnetic_atom": -30}, {"order": "spins opposed in half of the Ce–Ce pairs at 3.65 Å and half at 6.22 Å", "energy_meV_per_magnetic_atom": -28}, {"order": "spins opposed in all of the Ce–Ce pairs at 3.65 Å and half at 6.22 Å", "energy_meV_per_magnetic_atom": -22}, {"order": "parallel spins (0.6 μB on Ce)", "energy_meV_per_magnetic_atom": 0}]}, "ground_state": {"method": "r²SCAN", "program": "dft", "energy_above_hull_meV_per_atom": 36}, "notes_on_the_results": {"notes": ["By their coarse meshes of k-points, the list's energies can be several meV off.", "The magnetic order is undecided, since an order that lay near or below parallel spins in rougher runs has no final run on this structure. The values are for the lowest that has one.", "This is the lowest state found from seven collinear starts. The list's distances and energies, per Ce, are from rougher runs with fewer k-points, on the structure to which parallel spins first relaxed. With the two compared states relaxed and with the full k-points, the best other state lies 4.1 meV per Ce higher. The list leaves out further states, from −4.4 up.", "Parallel spins end 45 meV per Ce lower from a later start than from their first one, which may come from another structure, other moments or another filling of the orbitals. Much of that gain may come from another filling of the f orbitals, and not from the atoms' moves.", "Another order, which lay 22 meV per Ce below parallel spins in the rougher runs, has no final run on this state's structure. So their lead may be smaller.", "The list is from before parallel spins gained 45 meV per Ce, so its differences hold much of that gain, and aren't couplings of the spins.", "The search for the ground state has two passes, and its times and messages cover both. That descent is used where it ends clearly lower. The competing phases had no such descent, so a magnetic one may have a lower state too, which would raise the crystal against it. Other runs, those with parallel spins too, may have ended in higher fillings of the orbitals with no warning, so the differences between the magnetic orders can be off either way.", "The filling of the orbitals can lower the symmetry, and so split sites and k-points that would be equivalent. The space group, polarity and names of k-points here are those of the structure with any slight distortion averaged out. To within 0.01 Å, the relaxed atoms themselves have the space group C222."]}}